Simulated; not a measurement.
{"formula": "Tl2SiS3", "space_group": "P-1", "property": "point defect", "of": {"defect": "S on Tl's site", "site": ["Tl", "2i", 0.0592, 0.1115, 0.1713]}, "method": {"name": "r²SCAN+rVV10 supercell at one k-point, searched from several starting structures in PBEsol, corrected for its size, and set against HSE06's band edges", "program": "VASP 6.6.1, with our DFT code for the band edges and the permittivity, and pydefect 0.10.1 for the correction"}, "notes": ["Charges from +3 to −1 were calculated, in a supercell of 48 atoms whose images lie 10.7 Å apart. There, at one mean-value k-point, away from Γ, VASP relaxed 19 defect structures with PBEsol, and then, with r²SCAN+rVV10, the best at each charge that the defect held. A relaxation stops, often at its first step in the second functional, once it is predicted to gain under 4 meV more in the first or 8 meV in the second, and that gain is counted. One that runs out of steps may have up to 50 meV left. The size correction (after Kumagai and Oba) uses a static permittivity of 12 to 22 by axis. Of two sites it is on the one that is lowest at a charge of +3, by 0.42 eV in PBEsol. Its other charges were started only there, and on another site its levels may differ.", "The remaining notes are on the crystal's structure and ground state.", "The gap in r²SCAN+rVV10 is typically 20 to 30% too narrow, by our tests.", "With spin–orbit coupling a gap in r²SCAN+rVV10 is usually too narrow, so it needn't be nearer the real one than the gap without."], "caution": "Some of these results are doubtful; see the notes after them.", "structure": {"cell": {"a": 6.549, "b": 6.681, "c": 8.328, "alpha": 68.2, "beta": 90.86, "gamma": 68.52}, "sites": [["Tl", "2i", 0.0592, 0.1115, 0.1713], ["Tl", "2i", 0.3112, 0.2574, 0.6098], ["Si", "2i", 0.4538, 0.4318, 0.1789], ["S", "2i", 0.1277, 0.5076, 0.2269], ["S", "2i", 0.2996, 0.7474, 0.5977], ["S", "2i", 0.479, 0.7511, 0.9962]], "relaxed_in": "r²SCAN+rVV10", "starting_structure": "a calculated one from the Materials Project"}, "values": {"host_band_gap_eV": 2.64, "stable_charges": [1, -1], "transition_levels": [{"charges": "+1/-1", "above_valence_band_eV": 0.94, "below_conduction_band_eV": 1.7}], "formation_energy_with_fermi_level_at_valence_band_top_eV": {"+1": 0.39, "-1": 2.27}, "formation_energy_with_fermi_level_in_mid_gap_eV": 0.95, "growth_for_these_energies": {"favours_the_defect": "most", "chemical_potentials_from_elements_at_0_K_eV": {"S": 0.0, "Tl": -0.84}, "in_equilibrium_with": ["elemental S", "solid Tl₂Si₂S₅ from OQMD"]}, "opposite_growth": {"chemical_potentials_from_elements_at_0_K_eV": {"S": -1.33, "Tl": -0.08}, "in_equilibrium_with": ["elemental Si", "solid Tl₄SiS₄ from the Materials Project"], "adds_to_formation_energy_eV": 2.09}}, "ground_state": {"method": "r²SCAN+rVV10", "program": "our DFT code", "energy_above_hull_meV_per_atom": 0, "magnetic_order": "none"}, "notes_on_the_results": {"notes": ["Aligned by the mean electrostatic potential, HSE06's valence-band top lies 0.21 eV below r²SCAN+rVV10's, and its conduction-band bottom 0.18 eV above r²SCAN+rVV10's, whose gap is 2.25 eV with the supercell's settings. These values leave out spin–orbit coupling, which narrows the ground state's gap by 0.13 eV. Unless it is said below, a deep level stays put while those edges move, so its depth changes by that edge's shift.", "The level (+1/−1) takes more than one electron at once (negative U), and there the charge 0 lies 0.10 eV higher with its hole self-trapped (and its self-interaction taken out).", "At a charge of +1, it has 4 S at 2.06 to 3.79 Å, where Tl had 7 S at 3.03 to 3.66 Å (of which 3 S are now 3.64 to 4.58 Å away), and lies 1.1 Å off the site. At a charge of −1, it has 3 S at 2.08 to 3.56 Å, where Tl had 7 S at 3.03 to 3.66 Å (of which 5 S are now 4.10 to 5.37 Å away), and lies 2.4 Å off the site.", "The following capture's numbers are only for information, and aren't settled, since one of its two states is never stable. At a charge of 0 the defect can capture an electron from the conduction-band bottom, which frees 1.81 eV. The atoms then move, by 10.2 amu^½ Å in mass-weighted distance, and give 0.69 eV to phonons, so the emission peaks at 1.12 eV. Of that relaxation, 0.19 eV is the correction for the cell's size, mostly for the ions' polarisation beyond it. The motion and its forces are only those within the cell. By the forces that set off that motion, the phonons' mean energy is 28 meV, and so the Huang–Rhys factor is 24. That makes the band 0.33 eV wide at half its height in the cold, and 0.47 eV at 300 K. The two states' parabolas cross 0.45 eV up, which is the classical barrier to capture without light. Any error in HSE06's gap passes into these energies. This capture is at the level (0/−1), 0.83 eV above the valence-band top and 1.81 eV below the conduction-band bottom. That isn't among the levels above, since the state at a charge of 0 misses being stable by 0.10 eV where it comes nearest. In that state the hole traps itself. 58% of its orbital is on one S, with 22% on another S nearby. The first S's bond to S, of 2.08 Å, shortens by 0.08 Å.", "At a charge of +3 at least one starting structure didn't settle, or rearranged the whole cell, and is left out.", "With the Fermi level at the valence-band top, the formation energy is 1.43 eV at a charge of 0. By these runs that charge is never stable.", "With the Fermi level less than 0.37 eV below the conduction-band bottom its energy is below zero, so it would form until it had pushed the Fermi level back.", "At a charge of −1 it has moved so far that it is really an interstitial beside a vacancy. Only the nearest neighbours are listed, so longer bonds may be left out. In such a compound of Tl, HSE06's gap may be too wide as well as too narrow, and the levels' depths err with it. The edges' error also passes into the formation energies of charged states, and of those with a shallow or localised carrier.", "The remaining notes are on the crystal's structure and ground state.", "Learned potentials relaxed some other structures of this formula and put them higher, and DFT didn't calculate them, so one may still be lower."], "on_the_method": {"known_error": "This sort of defect wasn't checked systematically, but donors' levels deeper than 0.1 eV were 0.4 eV from measured ones on average, and anion vacancies' 0.6 eV; formation energies were 0.5 eV off for Schottky and Frenkel pairs, nearly all in halides, and a like calculation of neutral oxygen vacancies was 0.8 eV off."}}, "run_times": {"this_property": ["Our DFT code, r²SCAN single point (12 atoms, 36 k-points): 9 s on 4 vCPUs (AMD EPYC).", "Our DFT code, r²SCAN single point (12 atoms, 120 k-points): 8 s on 16 vCPUs (AMD EPYC).", "Our DFT code, r²SCAN single point with band energies, 2 runs (12 atoms, 36 k-points): 6 s (bands at 53 k-points) and 10 s (bands at 102 k-points) on 16 vCPUs (AMD EPYC).", "Our DFT code, r²SCAN single point with band energies, 2 runs (12 atoms, 36 k-points): 12 s (bands at 15 k-points) and 16 s (bands at 30 k-points) on 4 vCPUs (AMD EPYC).", "Our DFT code, HSE06 single point with band energies (12 atoms, 36 k-points, bands at 4 k-points): 2.4 min on 16 vCPUs (AMD EPYC).", "Our DFT code, r²SCAN single point with band energies (12 atoms, 60 k-points, bands at 4 k-points): 11 s on 4 vCPUs (AMD EPYC).", "Our DFT code, r²SCAN DFPT Γ-point phonons, permittivity and Born charges with their ground state (12 atoms, 48 k-points, further k-points of its own for the field's response): 44 s on 16 vCPUs (AMD EPYC).", "Our DFT code, r²SCAN DFPT Γ-point phonons with their ground state (12 atoms, 210 k-points): 83 s on 16 vCPUs (AMD EPYC).", "pydefect, finite-size charge corrections, 26 runs: 2 to 5 s each on 4 vCPUs (AMD EPYC), summing to 73 s.", "Its runs, timed or not, include those on the perfect crystal, and any on an element, but not those behind its hull of competing phases."]}}